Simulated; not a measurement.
{"formula": "Zr3Rh2PdZn2Al", "space_group": "Amm2", "property": "relaxed structure and formation energy", "method": {"name": "r²SCAN", "program": "dft", "known_error": "On alloys and other crystals with few anions or none in our tests, it missed measured formation enthalpies by 0.05 eV per atom and volumes by 1.5% on average. Its competing phases and elements may have used any of our builds. Put on one zero, their energies agreed within 0.13 meV per atom in nine of ten, but about one magnetic run in fifty ended in another state."}, "notes": ["A learned potential took the relaxation's first steps, and DFT finished it. No distortion of lower symmetry was looked for, except any that an order of spins or orbitals brings, so the crystal may be unstable against one.", "The hull is built from a list of measured and predicted phases of these elements, in the same method. Most of those were relaxed by a learned potential and then loosely by DFT, which in a few left the potential's cell as it was.", "In our tests the cohesive energies of 22 transition metals missed by 0.4 eV per atom on average, and a compound carries its elements' errors in proportion.", "The states at the Fermi level are averaged over about 0.1 eV.", "A label such as Zr1 counts that element's sites, in the structure's order.", "Our list of phases has no other structure of this formula, so none was compared."], "values": {"formation_energy_eV_per_atom": -0.752, "energy_above_hull_meV_per_atom": 6, "cohesive_energy_eV_per_atom": 5.04, "band_gap_eV": 0.0, "states_at_fermi_level_per_eV_per_atom": 0.74, "unenhanced_sommerfeld_coefficient_mJ_per_K2_per_mol_of_atoms": 1.74, "density_g_per_cm3": 8.06, "volume_Å3_per_atom": 17.02, "magnetic_order": "none", "dimensions_of_bonding": 3, "is_polar": true, "nearest_neighbours_Å": {"Pd–Al": 2.5, "Pd–Zn": 2.58, "Rh–Al": 2.66, "Zr–Rh": 2.76}, "neighbours": {"Zr1": "4 Rh at 2.77 Å, 1 Pd at 2.89 Å, 2 Al at 2.96 Å, 4 Zn at 3.09 Å and 2 Zr at 3.42 Å", "Zr2": "4 Rh (2 at 2.76 and 2 at 2.79 Å), 4 Zn (2 at 2.89 and 2 at 3.06 Å), 1 Pd at 2.95 Å, 2 Al at 3.13 Å and 2 Zr at 3.42 Å", "Rh": "1 Al at 2.66 Å, 2 Zn at 2.69 Å and 6 Zr (2 at 2.76, 2 at 2.77 and 2 at 2.79 Å)", "Pd": "2 Al at 2.50 Å, 4 Zn at 2.58 Å and 3 Zr (1 at 2.89 and 2 at 2.95 Å)", "Zn": "2 Pd at 2.58 Å, 2 Rh at 2.69 Å and 6 Zr (2 at 2.89, 2 at 3.06 and 2 at 3.09 Å)", "Al": "2 Pd at 2.50 Å, 2 Rh at 2.66 Å and 6 Zr (2 at 2.96 and 4 at 3.13 Å)"}, "shortest_distances_of_other_pairs_Å": {"Zn–Al": 3.25, "Zn–Zn": 3.37, "Rh–Rh": 3.42, "Pd–Pd": 3.42, "Al–Al": 3.42}, "lowest_mixture_of_other_formulas": [{"formula": "ZrRhZn", "space_group": "Cmcm", "share_of_atoms": 0.5, "formation_energy_eV_per_atom": -0.735, "structure_is_from": "Alexandria"}, {"formula": "Zr3Rh2PdAl3", "space_group": "P-62m", "share_of_atoms": 0.25, "formation_energy_eV_per_atom": -0.891, "structure_is_from": "OQMD"}, {"formula": "Zr3Pd3Zn2Al", "space_group": "Amm2", "share_of_atoms": 0.25, "formation_energy_eV_per_atom": -0.667, "structure_is_from": "OQMD"}], "energy_above_that_mixture_meV_per_atom": 6}, "structure": {"cell": {"a": 3.422, "b": 12.547, "c": 7.135}, "sites": [["Zr", "2a", 0, 0, 0], ["Zr", "4d", 0, 0.206, 0.3955], ["Rh", "4e", 0.5, 0.1635, 0.1018], ["Pd", "2a", 0, 0, 0.5949], ["Zn", "4e", 0.5, 0.1344, 0.7283], ["Al", "2b", 0.5, 0, 0.3393]], "relaxed_in": "r²SCAN", "before_relaxation": {"source": "a calculated one from the Open Quantum Materials Database", "space_group": "Amm2", "cell": {"a": 3.446, "b": 12.636, "c": 7.189}, "sites": [["Zr", "2a", 0, 0, 0], ["Zr", "4d", 0, 0.206, 0.3963], ["Rh", "4e", 0.5, 0.1636, 0.1029], ["Pd", "2a", 0, 0, 0.5927], ["Zn", "4e", 0.5, 0.1342, 0.7294], ["Al", "2b", 0.5, 0, 0.3378]]}}, "notes_on_the_results": {"notes": ["The formation energy is relative to ω-Zr (lower in r²SCAN than its usual form), fcc Rh, fcc Pd (ferromagnetic in r²SCAN, unlike the real metal; the moments lower that metal by about 10 meV per Pd atom), hcp Zn and fcc Al.", "No lower state came from starting with parallel or opposed spins."]}, "run_times": {"relaxation_and_ground_state": ["The learned potential PET-MAD, first guess at the structure, which DFT may not use (9 atoms): 21 s on 4 vCPUs (AMD EPYC).", "r²SCAN single point, 11 runs (9 atoms): from 12 s (224 k-points, light settings) to 36 s (576 k-points) on 4 vCPUs (AMD EPYC), summing to 4.3 min.", "r²SCAN single point, 4 runs (18 atoms, spin-polarised, light settings): from 16 s (5×5×5 k-mesh) to 22 s (112 k-points) on 16 vCPUs (AMD EPYC), summing to 79 s.", "r²SCAN relaxation (9 atoms, 256 k-points, 5 steps): 13 s on 16 vCPUs (AMD EPYC).", "r²SCAN single point with band energies (9 atoms, 288 k-points, bands at 228 k-points): 16 s on 16 vCPUs (AMD EPYC).", "Together these used 47 vCPU-minutes."]}}